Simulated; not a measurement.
{"formula": "NiGa2S4", "space_group": "P-3m1", "property": "refractive index and optical absorption", "method": {"name": "r²SCAN+rVV10 by independent particles, moved to HSE06's gap, without excitons, local fields, phonons or spin–orbit coupling", "program": "dft", "known_error": "We have no test on magnets, and in our tests on 54 other crystals with direct gaps over 1.2 eV, it missed the refractive index measured below the gap by 3% on average."}, "notes": ["In a magnet one shift for all transitions is crude, and those within an ion's own shell, which colour many such crystals, are missing. Its magnetic order, with its orbitals, has less symmetry than the given structure, and so adds to any difference between polarisations. Domains, or warmth, would average that part out. Local fields would lower the index and the absorption most for light polarised perpendicular to its layers. In our tests on four layered semiconductors, that index less the one within the layers was 0.2 to 0.6 too high, so a large birefringence may be half the real one, and a small one many times too small or of the wrong sign.", "HSE06 can open a false gap in a magnetic chalcogenide, pnictide or intermetallic compound of V, Cr, Fe, Co or Ni that is really a metal, or make a real gap far too wide: in one of our tests three times the measured one.", "The onsets share the error of HSE06's gap. In our tests on 44 magnetic insulators of 3d metals, HSE06 missed the measured gap, mostly an edge of absorption, by 0.7 eV on average, and was usually too wide.", "The remaining notes are on the crystal's structure and ground state.", "Without a U, the gap in r²SCAN+rVV10 of a compound with moments on an open d shell can be several times too narrow.", "r²SCAN+rVV10 can choose the wrong magnetic order, or give one to a crystal that really has none."], "caution": "Some of these results are doubtful; see the notes after them.", "values": {"refractive_index_at_long_wavelengths": 2.51, "electronic_permittivity": 6.32, "refractive_index_at_589_nm": 2.69, "refractive_index_at_589_nm_by_polarisation": {"across c": 2.68, "along c": 2.7}, "birefringence_at_long_wavelengths": 0.067, "birefringence_at_589_nm": 0.047, "abbe_number": null, "onset_of_direct_absorption_at_1_per_μm_eV": 2.64, "onset_above_band_gap_eV": 0.54, "onset_of_direct_absorption_at_10_per_μm_eV": 2.96, "direct_absorption_at_589_nm_per_μm": 0.029, "efficiency_of_an_ideal_solar_cell_0.5_μm_thick_by_direct_absorption_percent": 9.5}, "structure": {"cell": {"a": 3.612, "c": 12.022}, "sites": [["Ni", "1a", 0, 0, 0], ["Ga", "2d", "1/3", "2/3", 0.2818], ["S", "2d", "1/3", "2/3", 0.0991], ["S", "2d", "1/3", "2/3", 0.6327]], "relaxed_in": "r²SCAN+rVV10", "starting_structure": "a calculated one from the Materials Project"}, "ground_state": {"method": "r²SCAN+rVV10", "program": "dft", "energy_above_hull_meV_per_atom": 0, "magnetic_order": "antiferromagnetic"}, "notes_on_the_results": {"notes": ["Every transition is moved up by 0.97 eV, which makes the least direct gap 2.09 eV, as in HSE06. That is also its band gap.", "The transition across r²SCAN+rVV10's least direct gap is weak: its Kane energy 2|p|²/m is 0.01 eV, as a mean over polarisations (0.02 across c and 0.00 along c). The first transition at that point whose mean Kane energy is 1 eV or more lies 1.13 eV higher.", "Direct absorption that is under 1 per μm, but can still matter in a thick piece, begins at the least direct gap of 2.09 eV.", "Some polarisation reaches 1 per μm at 2.59 eV, and at 2.72 eV all of them do, a spread of 0.12 eV. By axis, it is first reached at 2.62 eV across c and 2.72 eV along c.", "Up to 9 eV, the mean ε₂, smoothed, has peaks of 2.2 at 3.0 eV, 3.5 at 3.7 eV and 13 at 6.9 eV.", "Light of 589 nm lies above the direct gap, so the index there is the real part of a complex one, which we haven't tested and which can change fast with the wavelength. The mean index rises by 0.2027 from 656 to 486 nm, for an Abbe number of 8.3, which doesn't count, since the crystal absorbs at or near those wavelengths.", "Sunlight (AM1.5G) offers 12.7 mA/cm² above the band gap of 2.09 eV, of which a film 500 nm thick on a mirror, with no reflection at its front, absorbs 5.8. With only the radiative loss of a perfect absorber with that gap, a film's efficiency would be 9.5%.", "The order of its spins splits polarisations that the given structure makes alike, so the spread of the onsets is unsure, and the birefringence may owe something to that order.", "The remaining notes are on the crystal's structure and ground state.", "Learned potentials relaxed some other structures of this formula and put them higher, and DFT didn't calculate them, so one may still be lower.", "In rougher runs, whose k-points may differ, another magnetic order has nearly the lowest one's energy, and a gap in r²SCAN+rVV10 that is about 0.4 eV wider.", "In its magnetic order, a distortion shifts atoms by up to 0.02 Å, which is averaged out in the structure that is given."]}, "run_times": {"this_property": ["HSE06 single point with band energies (28 atoms, 18 k-points, bands at 3 k-points, spin-polarised): 21 min on 16 vCPUs (Intel Xeon).", "r²SCAN+rVV10 single point with independent-particle optics, 2 runs (28 atoms, 144 k-points, spin-polarised): 1.8 min (1 k-point for the optics, 59 empty bands) and 85 min (125 empty bands) on 16 vCPUs (Intel Xeon).", "Together these used 29 vCPU-hours."]}}